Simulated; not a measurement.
{"formula": "Cr2Pu5S12", "space_group": "C2/m", "property": "effective masses", "method": {"name": "r²SCAN without spin–orbit coupling or phonons, as the bare bands' conductivity masses, averaged over each edge's carriers at 300 K", "program": "The DFT code and BoltzTraP2 26.3.1"}, "notes": ["A carrier's mass is the harmonic mean over directions.", "The distance to the next band is the least at one k-point, among the states within 0.1 eV of the edge.", "A density-of-states mass is that of one band with both spins which would hold as many carriers.", "The moments are held in their order, which a real crystal may have lost at 300 K. Another order, even of nearly the same energy, can halve or double a heavy mass.", "In reality an actinide's 5f bands are much changed by spin–orbit coupling and by correlation, which are left out, so the figures for any edge that is made of them are only a rough guide.", "Coordinates of k are in the reciprocal axes of the conventional cell.", "The remaining notes are on the crystal's structure and ground state.", "A partly filled 5f shell has several states in r²SCAN, and a calculation can end in one that is up to 0.1 eV per atom above the lowest, with another gap and another ranking of the magnetic orders.", "r²SCAN puts the filled 5f levels of plutonium too high and the empty ones too low, so the real gap may be much wider than r²SCAN's.", "With spin–orbit coupling a gap in r²SCAN is usually too narrow, so it needn't be nearer the real one than the gap without.", "r²SCAN can choose the wrong magnetic order, or give one to a crystal that really has none."], "caution": "Some of these results are doubtful; see the notes after them.", "values": {"electron_mass_mₑ": 12, "electron_masses_by_direction_mₑ": {"at 12° from [10−1]": 8.7, "at 20° from [101]": 14, "along b": 18}, "electron_density_of_states_mass_mₑ": 12, "effective_density_of_conduction_states_at_300_K_per_cm3": 1e+21, "conduction_bottom_at": "zone-boundary point k = (1, 0, 0)", "distance_to_the_next_conduction_band_of_its_spin_eV": 0.0, "distance_to_the_conduction_bottom_of_the_other_spin_eV": 1.31, "hole_mass_mₑ": 15, "hole_masses_by_direction_mₑ": {"at 7° from a": 8.0, "along b": 22, "at 7° from the normal to the ab plane": 38}, "hole_density_of_states_mass_mₑ": 8.1, "effective_density_of_valence_states_at_300_K_per_cm3": 5.8e+20, "valence_top_at": "zone-boundary point k = (1, 0, −0.5)", "distance_to_the_next_valence_band_of_its_spin_eV": 0.0, "distance_to_the_valence_top_of_the_other_spin_eV": 0.86}, "structure": {"cell": {"a": 15.106, "b": 6.954, "c": 8.496, "beta": 105.74}, "sites": [["Cr", "4g", 0, 0.2485, 0], ["Pu", "2c", 0, 0, 0.5], ["Pu", "4i", 0.3054, 0, 0.653], ["Pu", "4i", 0.3156, 0, 0.1571], ["S", "4i", 0.0014, 0, 0.8111], ["S", "4i", 0.4971, 0, 0.7987], ["S", "8j", 0.1508, 0.2465, 0.5731], ["S", "8j", 0.165, 0.252, 0.084]], "relaxed_in": "r²SCAN", "starting_structure": "a calculated one from the Alexandria database"}, "ground_state": {"method": "r²SCAN", "program": "dft", "energy_above_hull_meV_per_atom": 6, "magnetic_order": "ferromagnetic", "kind_of_order_is_decided_in_this_method": false}, "notes_on_the_results": {"notes": ["Spin–orbit coupling, which is left out, takes much of r²SCAN's gap, so the real masses may be far from these, and even several times lighter.", "HSE06 puts the conduction bottom at zone-boundary point k = (0.5, 0.5, 0), so the electrons' masses may differ from these.", "The gap of these bands, 0.11 eV, is well under HSE06's, 0.71, so their edges may be other states than the real ones, or have other shapes.", "The real crystal may be a metal, without these band edges.", "The remaining notes are on the crystal's structure and ground state.", "The ground state's moments on plutonium are the spins alone, without the orbital moments that spin–orbit coupling brings. The real moments on plutonium, and their order, may be quite different, or they may vanish.", "The magnetic order is undecided, since an order that lay near or below parallel spins in rougher runs has no final run on this structure.", "A distortion to a lower symmetry shifts atoms by up to 0.05 Å, which is averaged out in the structure that is given."], "on_the_method": {"known_error": "We have no test on magnets or on bands as narrow as its electrons' and holes', whose masses depend strongly on the functional, and whose real carriers often hop as small polarons."}}, "run_times": {"this_property": ["r²SCAN single point with band energies, 8 runs (19 atoms, 96 k-points, spin-polarised): from 5.7 min (bands at 97 k-points) to 12 min (bands at 160 k-points) on 16 vCPUs, summing to 66 min.", "BoltzTraP2, band interpolation and Boltzmann transport (19 atoms, 13 bands, 387 irreducible k-points): 7 s on 4 vCPUs (AMD EPYC).", "Together these used 18 vCPU-hours."]}}